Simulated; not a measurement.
{"formula": "CoRh2", "space_group": "P4/nmm", "property": "orbital make-up of the electronic states", "method": {"name": "r²SCAN, with Löwdin's projections of the states", "program": "our DFT code", "known_error": "In our tests on 61 crystals, our DFT code and VASP agreed within 0.05 eV on a centre and 1 point on a share nine times in ten, but another choice of orbitals often changes a share by 10 to 60% of itself, and typically moves a centre by 0.1 eV, or by 0.3 for an early metal's d and 0.7 for a metal's p."}, "notes": ["Our DFT code projects the states on free atoms' orbitals, made orthogonal by Löwdin's method, and our own script averages over energy, so counts and shares are approximate.", "A shell's centre is the mean energy of the middle 80% of its filled states, over all its element's atoms, and its marks are the means around their 10% and 90% points. Its count includes its share of the bonds, so a formally empty shell has one too.", "Energies are from the Fermi level, and states are counted down to −12 eV. A shell may have gaps between its marks, so its centre is a mean and needn't be a level. Weight in a distant band can pull a mark far out, and the centre too.", "Densities of states are of both spins, and are converged to about 5%, except beside narrow peaks and in dips. Those at the Fermi level are averaged over about 0.1 eV, so beside a steep edge they take in its tail.", "The rest of the states lies in shells that aren't named, such as most elements' outer s, or in no orbital, as between the atoms. Most metals' empty p shells aren't projected on, so their neighbours' counts and shares take in part of that weight.", "The remaining notes are on the crystal's structure and ground state.", "r²SCAN puts the magnetic metals Cr, Fe and Co too low in energy beside many of their compounds, so one that has been made can seem unstable, most of all where that element is among its competing phases.", "r²SCAN can give a metal moments that are too large, or that the real one lacks, and can choose the wrong order."], "caution": "The crystal's structure or ground state is in some doubt; see the notes after the results.", "structure": {"origin_choice": 2, "cell": {"a": 2.692, "c": 10.671}, "sites": [["Co", "2c", 0.25, 0.25, 0.0686], ["Rh", "2c", 0.25, 0.25, 0.4123], ["Rh", "2c", 0.25, 0.25, 0.7678]], "relaxed_in": "r²SCAN", "starting_structure": "a calculated one from the Alexandria database"}, "values": {"filled_shells": {"Co 3d": {"electrons_per_atom": 7.6, "centre_eV": -3.06, "lower_mark_eV": -5.2, "upper_mark_eV": -0.9}, "Rh 4d": {"electrons_per_atom": 8.2, "centre_eV": -3.06, "lower_mark_eV": -5.5, "upper_mark_eV": -0.7}}, "states_at_the_fermi_level_per_eV_per_atom": 1.12, "mean_states_per_eV_per_atom_in_ranges_from_the_fermi_level": {"−1.5 to 0 eV": 1.21, "−0.3 to 0 eV": 1.16, "0 to 0.3 eV": 1.21, "0 to 1.5 eV": 1.11}, "shares_at_the_fermi_level_percent": {"Rh 4d": 64, "Co 3d": 30, "the rest": 6}, "states_at_the_fermi_level_per_eV_per_atom_of_its_element": {"Co 3d": 1.0, "Rh 4d": 1.07}}, "ground_state": {"method": "r²SCAN", "program": "our DFT code", "energy_above_hull_meV_per_atom": 43, "magnetic_order": "ferromagnetic", "kind_of_order_is_decided_in_this_method": false}, "notes_on_the_results": {"notes": ["Within 1.5 eV of the Fermi level the density of states, per eV and atom and averaged over about 0.1 eV, is highest (1.45) at +1.00 eV. Within 1.5 eV of the Fermi level it is lowest (0.33) at the upper end of that range.", "The remaining notes are on the crystal's structure and ground state.", "The magnetic order is undecided, since the lowest states are too close to rank with confidence."]}, "run_times": {"this_property": ["Our DFT code, r²SCAN single point with density of states (6 atoms, 676 k-points, 3,456-point k-mesh for the density of states, spin-polarised): 31 s on 16 vCPUs (Intel Xeon)."]}}